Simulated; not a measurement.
{"formula": "TlAg3VSe4", "space_group": "P-43m", "property": "band gap", "method": {"name": "HSE06, without phonons or spin–orbit coupling", "program": "dft", "known_error": "In our tests on 44 magnetic insulators of 3d metals, HSE06 missed the measured gap, mostly an edge of absorption, by 0.7 eV on average, and was usually too wide."}, "notes": ["Whether the gap is direct is judged in the zone of the magnetic cell, which is twice as large as the crystal's primitive cell and folds its bands.", "Spin–orbit coupling, which is left out, may narrow this gap.", "In our tests on 202 insulators with thallium, it took 0.15 eV off the gap in the median, and up to 1.0.", "HSE06 can open a false gap in a magnetic chalcogenide, pnictide or intermetallic compound of V, Cr, Fe, Co or Ni that is really a metal, or make a real gap far too wide: in one of our tests three times the measured one.", "HSE06 with spin–orbit coupling isn't set up here for magnets.", "The remaining notes are on the crystal's structure and ground state.", "r²SCAN+rVV10 can give a metal moments that are too large, or that the real one lacks, and can choose the wrong order."], "caution": "The crystal's structure or ground state is in some doubt; see the notes after the results.", "structure": {"cell": {"a": 6.303}, "sites": [["Tl", "1a", 0, 0, 0], ["Ag", "3c", 0, 0.5, 0.5], ["V", "1b", 0.5, 0.5, 0.5], ["Se", "4e", 0.2809, 0.2809, 0.2809]], "relaxed_in": "r²SCAN+rVV10", "starting_structure": "a calculated one from the Open Quantum Materials Database"}, "values": {"band_gap_eV": 1.24, "gap_type": "indirect", "least_direct_gap_eV": 1.63, "band_gap_with_spin_orbit_eV": null}, "ground_state": {"method": "r²SCAN+rVV10", "program": "dft", "energy_above_hull_meV_per_atom": 106, "band_gap_eV": 0.0, "band_gap_with_spin_orbit_eV": 0.0, "magnetic_order": "antiferromagnetic", "kind_of_order_is_decided_in_this_method": false}, "notes_on_the_results": {"notes": ["The structure was relaxed as a metal's, since r²SCAN+rVV10 leaves it no gap.", "The remaining notes are on the crystal's structure and ground state.", "The magnetic order is undecided, since the lowest states are too close to rank with confidence.", "In its magnetic order, a distortion strains the crystal by up to 2.0%, which is averaged out in the structure that is given.", "The ground state's bands, in r²SCAN+rVV10, touch or overlap only slightly, and that functional can close a real gap."]}, "run_times": {"this_property": ["HSE06 single point (18 atoms, 32 k-points, spin-polarised): 74 s on 32 vCPUs (Intel Xeon)."]}}